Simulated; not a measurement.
{"conductor": "RuAl (CsCl type)", "boundary": "Σ9 (221)[1-10] symmetric tilt boundary", "disorientation_deg": 38.9, "guest": "Ru in place of Al", "series": ["The resistance that guests add to the Σ9 (221)[1-10] symmetric tilt boundary of RuAl (CsCl type)", "The resistance that Ru adds to conductors' grain boundaries"], "method": "Landauer transmission at zero bias between two semi-infinite perfect crystals, from plane-wave PAW DFT in our DFT code, in r²SCAN, PBEsol and LAK (the meta-GGA of Lebeda, Aschebrock and Kümmel), all on one structure. The junction's potential comes from a slab of 97 atoms, with about 15 Å or more of each crystal, k-points that span 38 Å or more, a Gaussian smearing of 0.1 eV and no search for lower electronic states. Each crystal's potential comes from a bulk run of its own. The plane waves fade out smoothly around 450 eV in r²SCAN, 360 eV in PBEsol and 570 eV in LAK. The conductance per area, G, is averaged over the electrons' energies at 300 K, with the atoms at rest, and is summed over 711 inequivalent k-points in r²SCAN, which the program refined. With G₁ and G₂ the perfect crystals' ballistic conductances, the specific resistance is 1/G − (1/G₁ + 1/G₂)/2, a formula that takes the arriving electrons' directions to be randomised. 1 fΩ m² is 10⁻¹⁵ Ω m². Those sizes and methods are of the cell with 3.75 guests per nm². The clean boundary has the same cutoffs, in its own repeat.", "structure_found_by": "The clean boundary is flat, ordered and at 0 K. 1,009 trials on interatomic potentials, ranked by the learned potential PET-MAD, proposed its forms, at the crystal's own composition. r²SCAN relaxed the best in a periodic bicrystal, whose boundaries are about 12 Å apart, and this is the lowest that ended soundly, or the simplest that ties with it. It was then set between two perfect crystals at r²SCAN's lattice, which were held at the offset of that bicrystal's grains, and r²SCAN relaxed the 19 Å between them again, in a slab with about 7 Å or more of each. At 1.25 guests per nm², a learned potential proposed the guest's sites, r²SCAN relaxed 5 of them, and the lowest sound one was taken. Each denser cell starts from that site in a smaller repeat, with no new search, so it needn't be the lowest form at its coverage, and whether it would form wasn't calculated. Every cell was relaxed as a bicrystal with guests at one of its two boundaries, whose grains could part and slide, and then between perfect crystals as the clean one was. The guests are an ordered array, and not a random one. The dilute guest had no moment over 0.1 μB, so no cell has spin.", "tests": "On 15 ordered grain boundaries in 11 conductors, 25 Å of each crystal in the slab changed the resistance by at most 0.5%. Relaxing a region about 10 Å thicker around each of those boundaries changed its resistance by at most 2%. As a second code, SIESTA with TBtrans repeated 200 of our smaller ordered boundaries in PBEsol, on the same structures and by the same formula. Of those, 95 had a guest, and 183 were drawn at random. It gave no result on 2 more. Our DFT code's whole resistance differed from SIESTA's by a median 1.3%, and by at most 20%. In seven null tests, in which the guest was the host's own atom in a shaken supercell, the resistance came within 1.5% of the clean boundary's, and our margin for a real change is twice that. Without the refined run, what the guests add in the main method moved by a median 0.2% of the clean boundary's resistance, and by at most 3%, in 51 cells of 19 cases. A null test at copper's coherent twin was then 3.6% off, so without that run the margin is 7% at a boundary that reflects under a tenth.", "lab_check": "We found no usable measurement of what a known amount of an impurity adds to a boundary's resistance. On elemental metals' clean boundaries this method missed its lab check, as in earlier studies, since real polycrystals resisted up to several times as much.", "the_dilute_site": {"about": "In r²SCAN, PBEsol and RPBE, on r²SCAN's structures, scaled to each method's lattice, at a fixed length and at 0 K. A negative energy favours the boundary over the guest's lowest such site in the bulk. In 20 tests, twice the area moved such an energy by about 0.04 eV on average (3 to 6% of the mean size), and by 0.2 eV at most. The lab check above isn't of these energies.", "sort": "in place of Al", "distance_from_the_boundary's_plane_A": 0.0}, "by_coverage": [{"guests_per_nm2": 1.25, "guests'_spacing_along_their_rows_and_between_those_A": [8.9, 8.9], "doubts": ["Some of these results are doubtful; see the notes after them."], "results": {"r²SCAN": {"specific_resistance_fOhm_m2": 1.19, "conductance_per_fOhm_m2": 0.5217, "perfect_crystal's_ballistic_conductance_per_fOhm_m2": 1.38, "percent_of_channels_reflected": 62.1, "program's_estimate_of_the_k_sum's_error_in_the_conductance_percent": 0.8}, "PBEsol": {"specific_resistance_fOhm_m2": 1.13, "conductance_per_fOhm_m2": 0.539, "perfect_crystal's_ballistic_conductance_per_fOhm_m2": 1.38, "percent_of_channels_reflected": 60.9, "program's_estimate_of_the_k_sum's_error_in_the_conductance_percent": 0.9}, "LAK": {"specific_resistance_fOhm_m2": 1.28, "conductance_per_fOhm_m2": 0.4989, "perfect_crystal's_ballistic_conductance_per_fOhm_m2": 1.37, "percent_of_channels_reflected": 63.7, "program's_estimate_of_the_k_sum's_error_in_the_conductance_percent": 0.8}}, "clean_boundary's_specific_resistance_fOhm_m2": {"r²SCAN": 0.85, "PBEsol": 0.819, "LAK": 0.901}, "added_resistance_fOhm_m2": {"r²SCAN": 0.341, "PBEsol": 0.31, "LAK": 0.376}, "added_as_percent_of_the_clean": {"r²SCAN": 40, "PBEsol": 38, "LAK": 42}, "agreement": "All 3 methods with a value have it raise the resistance, by 38% to 42%.", "in_r²SCAN": {"guest's_neighbours_within_1.25_times_its_shortest_bonds_A": {"Ru": [2.41, 2.41, 2.44, 2.44, 2.6, 2.6], "Al": [2.74, 2.74, 2.74, 2.74]}, "widening_over_the_clean_boundary_A": 0.03, "grains'_slide_from_the_start_A": 0.0, "largest_change_in_a_distance_under_3.5_A_from_the_start_A": 0.01, "guest's_Bader_charge_e": -0.71}, "notes_on_the_results": {"doubts": ["In r²SCAN and PBEsol and LAK this cell or the clean one lacks the second, refined self-consistent run, so their difference is less sure."]}}, {"guests_per_nm2": 3.75, "guests'_spacing_along_their_rows_and_between_those_A": [4.2, 6.3], "doubts": ["Some of these results are doubtful; see the notes after them."], "results": {"r²SCAN": {"specific_resistance_fOhm_m2": 1.47, "conductance_per_fOhm_m2": 0.4557, "perfect_crystal's_ballistic_conductance_per_fOhm_m2": 1.38, "percent_of_channels_reflected": 66.9, "program's_estimate_of_the_k_sum's_error_in_the_conductance_percent": 0.8}, "PBEsol": {"specific_resistance_fOhm_m2": 1.41, "conductance_per_fOhm_m2": 0.4691, "perfect_crystal's_ballistic_conductance_per_fOhm_m2": 1.38, "percent_of_channels_reflected": 66.0, "program's_estimate_of_the_k_sum's_error_in_the_conductance_percent": 0.7}, "LAK": {"specific_resistance_fOhm_m2": 1.55, "conductance_per_fOhm_m2": 0.4392, "perfect_crystal's_ballistic_conductance_per_fOhm_m2": 1.38, "percent_of_channels_reflected": 68.1, "program's_estimate_of_the_k_sum's_error_in_the_conductance_percent": 0.7}}, "clean_boundary's_specific_resistance_fOhm_m2": {"r²SCAN": 0.85, "PBEsol": 0.819, "LAK": 0.901}, "added_resistance_fOhm_m2": {"r²SCAN": 0.619, "PBEsol": 0.587, "LAK": 0.65}, "added_as_percent_of_the_clean": {"r²SCAN": 73, "PBEsol": 72, "LAK": 72}, "agreement": "All 3 methods with a value have it raise the resistance, by 72% to 73%.", "in_r²SCAN": {"guest's_neighbours_within_1.25_times_its_shortest_bonds_A": {"Ru": [2.41, 2.41, 2.44, 2.44, 2.63, 2.63], "Al": [2.74, 2.74, 2.74, 2.74, 3.01]}, "widening_over_the_clean_boundary_A": 0.11, "grains'_slide_from_the_start_A": 0.0, "largest_change_in_a_distance_under_3.5_A_from_the_start_A": 0.09, "guest's_Bader_charge_e": -0.68}, "notes_on_the_results": {"doubts": ["In r²SCAN and PBEsol and LAK this cell or the clean one lacks the second, refined self-consistent run, so their difference is less sure."]}}], "the_boundary": {"about": "In r²SCAN, for the clean boundary in the periodic bicrystal. A bond joins unlike atoms within 3.23 Å. An atom is disturbed if its neighbours lie, as a root mean square, over a tenth of the shortest bond from their places in either grain.", "lattice_constants_A": [2.983, 2.983, 2.983], "energy_J_m2": 1.582, "excess_volume_A3_per_A2": 0.28, "repeat's_area_A2": 26.7, "the_boundary's_plane_is": "a mirror", "disturbed_atoms_per_nm2": 41.2, "net_bonds_missing_per_nm2": 7.5, "shortest_distances_A": {"bicrystal": {"Al–Al": 2.75, "Al–Ru": 2.34, "Ru–Ru": 2.53}, "bulk": {"Al–Al": 2.98, "Al–Ru": 2.58, "Ru–Ru": 2.98}}}, "structure_at_3.75_guests_per_nm2": {"guest's_place_among_the_atoms_between_counted_from_0": 18, "repeat_in_the_plane_A": [[4.2186, 0.0, 0.0], [2.1093, 6.328, 0.0]], "lower_crystal": {"fills_the_heights_below_A": 2.876, "vectors_A": [[4.2186, 0.0, 0.0], [-2.1093, 6.328, 0.0], [0.0, -2.8124, 0.9943]], "atoms_A": [["Ru", 2.109, 0.004, 6.107], ["Al", 2.109, -0.699, 8.593]]}, "atoms_between_A": [["Ru", 4.218, 2.115, 3.12], ["Al", 2.109, 0.713, 3.618], ["Ru", 2.109, 5.631, 4.124], ["Al", 4.218, 4.221, 4.625], ["Ru", 2.109, 2.833, 5.107], ["Al", 4.218, 1.419, 5.615], ["Ru", 2.109, 0.003, 6.087], ["Al", 2.109, 4.912, 6.656], ["Ru", 4.218, 3.528, 7.12], ["Al", 2.109, 2.134, 7.539], ["Ru", 4.218, 0.696, 8.106], ["Al", 4.218, 5.653, 8.518], ["Ru", 2.109, 4.206, 9.305], ["Al", 4.219, 2.725, 9.516], ["Ru", 2.109, 1.473, 10.05], ["Al", 4.219, 0.056, 10.574], ["Ru", 4.219, 4.764, 11.004], ["Ru", 4.218, 2.099, 12.261], ["Ru", 2.11, 0.521, 12.262], ["Al", 2.109, 3.531, 12.266], ["Ru", 4.219, 4.765, 13.522], ["Al", 4.219, 0.058, 13.952], ["Ru", 2.109, 1.476, 14.474], ["Al", 4.219, 2.726, 15.01], ["Ru", 2.109, 4.208, 15.22], ["Al", 4.219, 5.655, 16.006], ["Ru", 4.219, 0.697, 16.419], ["Al", 2.109, 2.135, 16.986], ["Ru", 4.219, 3.529, 17.405], ["Al", 2.109, 4.913, 17.868], ["Ru", 2.109, 0.004, 18.438], ["Al", 4.219, 1.42, 18.91], ["Ru", 2.109, 2.834, 19.418], ["Al", 4.219, 4.221, 19.899], ["Ru", 2.109, 5.632, 20.401], ["Al", 2.109, 0.714, 20.907], ["Ru", 4.219, 2.116, 21.404]], "upper_crystal": {"fills_the_heights_above_A": 21.649, "vectors_A": [[-4.2186, 0.0, 0.0], [2.1093, -6.328, 0.0], [0.0, 2.8124, 0.9943]], "atoms_A": [["Ru", 2.109, 0.004, 18.418], ["Al", 2.109, 0.707, 20.903]]}}, "run_times": ["r²SCAN relaxation between two leads, in our DFT code (65 atoms): 10 s on one H200.", "r²SCAN relaxation of a bicrystal and its third vector, in our DFT code, 2 runs (144 atoms): 50 to 188 s each on 32 vCPUs (AMD EPYC 9755).", "r²SCAN relaxation between two leads, in our DFT code, 2 runs (65 to 195 atoms): 56 to 402 s each on 32 vCPUs (AMD EPYC, AMD EPYC 9755).", "r²SCAN transmission in our DFT code (291 atoms): 322 s on one H100.", "PBEsol transmission in our DFT code (291 atoms): 302 s on one H100.", "LAK transmission in our DFT code (291 atoms): 436 s on one H100.", "r²SCAN transmission in our DFT code, 2 runs (97 atoms): 387 to 936 s each on 32 vCPUs (Intel Xeon).", "PBEsol transmission in our DFT code, 2 runs (97 atoms): 504 to 852 s each on 32 vCPUs (AMD EPYC 9755, Intel Xeon).", "LAK transmission in our DFT code, 2 runs (97 atoms): 640 to 2,014 s each on 32 vCPUs (AMD EPYC 9755).", "r²SCAN relaxation of a bicrystal and its third vector, in our DFT code, 2 runs (48 atoms): 22 to 88 s each on 16 vCPUs (AMD EPYC 9755, Intel Xeon 6975P-C)."]}